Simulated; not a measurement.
{"formula": "Mg3Si6P8", "space_group": "P4_332", "property": "self-trapping of a carrier as a small polaron", "of": {"carrier": "electron"}, "method": {"name": "r²SCAN supercell at one k-point, searched from several distortions in PBEsol, with the carrier's self-interaction avoided by taking its energy from an orbital of the distorted, neutral cell and its forces from a run with a twentieth of it", "program": "VASP 6.6.1, with our DFT code for the permittivities", "known_error": "In 34 cases in oxides and halides, of which only three were free holes, it agreed with measurement on whether a carrier traps itself."}, "notes": ["A starting distortion around a single atom was calculated for Si, and for no other element.", "Only a few of the crystal's bonds and sites were distorted, so a trap elsewhere isn't ruled out.", "The remaining notes are on the crystal's structure and ground state.", "The gap in r²SCAN is typically 20 to 30% too narrow, by our tests."], "values": {"trapping_energy_eV": 0.0}, "structure": {"cell": {"a": 11.287}, "sites": [["Mg", "4a", 0.125, 0.125, 0.125], ["Mg", "8c", 0.4888, 0.4888, 0.4888], ["Si", "24e", 0.049, 0.3198, 0.4205], ["P", "8c", 0.3537, 0.3537, 0.3537], ["P", "24e", 0.1117, 0.1374, 0.3757]], "relaxed_in": "r²SCAN", "starting_structure": "a calculated one from the Open Quantum Materials Database"}, "ground_state": {"method": "r²SCAN", "program": "our DFT code", "energy_above_hull_meV_per_atom": 8, "magnetic_order": "none"}, "notes_on_the_results": {"notes": ["The supercell has 68 atoms, and its images lie 11.3 Å apart. In that cell, at one mean-value k-point, away from Γ, VASP relaxed two starting distortions with PBEsol, in which none bound the electron, and then the likeliest of them with r²SCAN. In r²SCAN, at that k-point, the undistorted cell's lowest empty orbital is 54% on Si, 40% on P and 5% on Mg, counting only what lies within spheres about the atoms, which would miss much of it if it is s-like.", "No self-trapped electron was found. From the likeliest starting structure it spread too far to count as localised in both functionals, even when the forces that it exerts on the atoms were artificially increased. So the trapping energy is given as 0. A large polaron, wider than the cell, isn't ruled out."]}, "run_times": {"this_property": ["Our DFT code, r²SCAN single point (68 atoms, 2×2×2 k-mesh): 41 s on 4 vCPUs (Intel Xeon).", "Our DFT code, r²SCAN DFPT Γ-point phonons, permittivity and Born charges with their ground state (68 atoms, 3×3×3 k-mesh, further k-points of its own for the field's response): 6.9 min on 16 vCPUs (Intel Xeon)."]}}